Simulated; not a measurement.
{"subject": "Diffusion of one Zn adatom on bare GaAs(110)", "series": ["Adatoms on bare GaAs(110), in which the adatom changes", "Zn adatoms on bare faces of compounds and semiconductors, in which the substrate changes"], "substrate": "The cell has Ga₃₀As₃₀ and one adatom, in 11.98 × 11.30 Å at 90°, and is 24.0 Å high. The slab was cut from the bulk crystal, with 5 atomic layers and a bare, relaxed back. The lowest 2 are held. Its lattice constants are r²SCAN+rVV10's. The clean slab was relaxed in each semilocal method, also from one random shake, which found nothing lower by over 0.02 eV.", "method": {"r²SCAN+rVV10": "Plane-wave PAW in the DFT code, with a cutoff of 450 eV (the middle of a smooth one), 2 × 2 k-points shifted off Γ, Gaussian smearing of 0.01 eV extrapolated to zero, and a dipole correction. Spin is collinear, with a free moment. Each site and saddle is converged to 0.03 eV/Å on DFT's own forces, and each saddle's DFT curvature along its path is negative or nearly zero, unless a doubt says otherwise. Forces had an SCF tolerance of 1e-6 eV an atom, which is looser than the default. Each energy had the default, and the program's search for lower electronic states.", "rev-vdW-DF2": "Converged in the same way in the same cell, with a cutoff of 420 eV. r²SCAN+rVV10's points didn't give its barriers, so it had a search of its own, from those paths.", "PBEsol": "Converged in the same way in the same cell, with a cutoff of 420 eV. r²SCAN+rVV10's points didn't give its barriers, so it had a search of its own, from those paths.", "HSE06+D3(BJ)": "Single points on r²SCAN+rVV10's structures, at 420 eV, with the search for lower electronic states. D3 has its published weights, under which its coefficients can jump along a path, so the barriers are HSE06's without it. Only each route's highest saddle was repeated.", "search": "The learned potential PET-MAD-S v1.6.0, corrected to this case's 33 r²SCAN+rVV10 points, proposed the structures. From 16 unlike places it found 1 site and traced 3 paths between sites. Exchange with the surface's atoms isn't covered. Every energy here is DFT's, but which sites a saddle joins, and the stability of each point in other directions, rest on that corrected potential. One more round let routes stop at minima beneath the surface that lie above the lowest site, and gave no clearly lower route on the corrected potential.", "left_out": "The energies have no zero-point or thermal part, and no spin–orbit coupling. The cell is neutral, and the surface has no defects but those named."}, "known_errors": ["Against 87 measured barriers on flat faces, mostly of metals, r²SCAN+rVV10's median error is 26% (0.08 eV), more often too high than too low, which misses our mark of 20%. Between cases that share an adatom or a substrate and differ by over 0.1 eV, it has the right order in 169 of 186 pairs, with a mean error of 47% of the mean difference. The measurements have errors too, and those of different laboratories sometimes differ severalfold. Only 9 of them aren't on metals (Ge(001), Si(001), TiO2(110), graphene), and there the median error is 31% (0.09 eV), or 26% in PBEsol.", "Against 26 measured adsorption energies of metal atoms, nearly all on metals, r²SCAN+rVV10's median error is 26% (0.53 eV; always guessing the measured median gives 15%), and it binds too strongly in 21. That misses our mark of 10%.", "A harder search from other starts, begun on another potential, was made for 19 random cases of this sort (4 slower ones, on the less symmetric faces above all, had not ended, and may do worse). It changed 1 of 18 barriers by over 0.03 eV (+0.12 eV), and 3 more had a value in only one of the searches. Rearranged structures are only met by chance, and it met one over 0.1 eV below the usual search's lowest in 4 of those cases. In one its lowest site was 0.1 eV (3%) lower.", "Thicker or wider slabs of this sort weren't tried with an adatom."], "meanings": "An adsorption energy is from the clean slab and the free atom, and is negative where the atom binds. A barrier for hopping is the highest saddle on the lowest route that was found from the adatom's lowest site to a copy of it, less that site's energy. A structure counts as rearranged, and not as a site, if an atom of the slab has left its place, or if the adatom lies over 2 Å below where it would touch the slab from above (by covalent radii).", "doubts": ["Some of these results are doubtful; see the notes after them."], "energies_eV": {"barrier for hopping, in the easiest direction": {"r²SCAN+rVV10": 0.626, "rev-vdW-DF2": 0.474, "PBEsol": 0.541, "HSE06": 0.597}, "barrier for hopping, in any other direction": {"r²SCAN+rVV10": 0.866, "rev-vdW-DF2": 0.551, "PBEsol": 0.798, "HSE06": 0.605}, "adsorption energy": {"r²SCAN+rVV10": -1.02, "rev-vdW-DF2": -0.672, "PBEsol": -0.974, "HSE06+D3(BJ)": -0.983}}, "agreement_between_methods": ["The barrier for hopping spans 0.152 eV among these 4 methods, or 27% of their mean size.", "The adsorption energy spans 0.348 eV among these 4 methods, or 38% of their mean size.", "They agree on the sign of each energy that more than one of them gives."], "rates_per_second": {"about": "At 25, 100, 250 and 400 °C, for crossing one copy of that saddle from the site that its barrier counts from, by transition-state theory with no tunnelling or recrossing. Every method takes r²SCAN+rVV10's prefactors, which treat the adatom alone, on a held slab, as a quantum harmonic oscillator. The prefactors haven't been checked against measurements, and an error of 0.1 eV in a barrier changes a rate 49-fold at 25 °C and 5.6-fold at 400 °C.", "hopping, in the easiest direction": {"prefactor": "3.7e12, 3.7e12, 3.7e12, 3.7e12 (from vibrations of 1.4, 2.7 and 5.1 THz at the site, and 1.8 and 3.0 THz across the saddle)", "r²SCAN+rVV10": "9.8e1, 1.3e4, 3.4e6, 7.5e7", "rev-vdW-DF2": "3.6e4, 1.5e6, 1.0e8, 1.0e9", "PBEsol": "2.7e3, 1.8e5, 2.3e7, 3.3e8", "HSE06": "3.0e2, 3.2e4, 6.5e6, 1.2e8", "fastest_over_slowest": "3.7e2, 1.1e2, 29, 14"}, "hopping, in any other direction": {"prefactor": "2.8e13, 2.7e13, 2.7e13, 2.7e13 (from vibrations of 1.4, 2.7 and 5.1 THz at the site, and 0.7 and 1.0 THz across the saddle)", "r²SCAN+rVV10": "6.4e-2, 5.5e1, 1.2e5, 8.9e6", "rev-vdW-DF2": "1.3e4, 9.9e5, 1.3e8, 2.0e9", "PBEsol": "9.0e-1, 4.6e2, 5.6e5, 2.9e7", "HSE06": "1.6e3, 1.8e5, 4.0e7, 8.0e8", "fastest_over_slowest": "2.1e5, 1.8e4, 1.1e3, 2.3e2"}}, "routes_in_r²SCAN+rVV10": {"barrier for hopping, in the easiest direction": "The route runs along the [1-10] chains. On the corrected potential the route has 2 moves, of 2.8 and 1.2 Å, and advances by (4.0, 0.0) Å.", "barrier for hopping, in any other direction": "The route runs across the [1-10] chains. On the corrected potential the route has 1 move, of 5.7 Å, and advances by (0.0, -5.7) Å."}, "sites_and_saddles_in_r²SCAN+rVV10": {"lowest site": {"nearest_neighbours_A": "1 Ga at 2.45, 1 As at 2.58", "height_over_the_clean_slab's_outermost_atom_A": 0.76, "most_displaced_atom_of_the_slab": "Ga, by 0.53 Å", "adatom's_Bader_charge_e": 0.26, "adatom's_Hirshfeld_moment_muB": 0.0, "highest_filled_and_lowest_empty_level_at_the_sampled_k_points_from_the_vacuum_eV": {"r²SCAN+rVV10": [-5.26, -3.7], "HSE06+D3(BJ)": [-5.34, -3.5]}, "atoms_around_the_adatom_A": "Zn 0.00 0.00 0.00; Ga -0.57 2.15 -1.02; As 1.31 -2.04 -0.87; As -0.62 0.72 -3.05; As -2.60 -1.96 -0.78; Ga 1.34 -0.74 -3.02; Ga -0.70 -3.25 -1.48; As 1.38 3.64 -0.73; Ga -2.57 -0.75 -2.97"}, "saddle of the hop in the easiest direction": {"energy_over_the_lowest_site_eV": 0.626, "nearest_neighbours_A": "1 As at 2.71, 2 Ga at 2.97, 1 Ga at 3.23", "height_over_the_clean_slab's_outermost_atom_A": 0.72, "most_displaced_atom_of_the_slab": "As, by 0.20 Å", "adatom's_Bader_charge_e": 0.12, "adatom's_Hirshfeld_moment_muB": 0.0, "highest_filled_and_lowest_empty_level_at_the_sampled_k_points_from_the_vacuum_eV": {"r²SCAN+rVV10": [-5.03, -4.06], "HSE06+D3(BJ)": [-5.08, -3.8]}, "adatom's_rough_share_of_the_motion_along_the_path": 0.71, "atoms_around_the_adatom_A": "Zn 0.00 0.00 0.00; As 0.00 -2.58 -0.80; Ga 1.89 1.92 -1.25; Ga -1.89 1.92 -1.25; Ga 0.00 -1.30 -2.96; As 0.00 3.36 -0.78; As 1.97 0.16 -2.94; As -1.97 0.16 -2.94"}, "saddle of the hop in another direction": {"energy_over_the_lowest_site_eV": 0.866, "nearest_neighbours_A": "2 As at 3.41, 1 Ga at 3.76", "height_over_the_clean_slab's_outermost_atom_A": 2.73, "most_displaced_atom_of_the_slab": "Ga, by 0.01 Å", "adatom's_Bader_charge_e": 0.02, "adatom's_Hirshfeld_moment_muB": 0.0, "highest_filled_and_lowest_empty_level_at_the_sampled_k_points_from_the_vacuum_eV": {"r²SCAN+rVV10": [-5.5, -3.96], "HSE06+D3(BJ)": [-5.57, -3.76]}, "adatom's_rough_share_of_the_motion_along_the_path": 1.0, "atoms_around_the_adatom_A": "Zn 0.00 0.00 0.00; As 1.99 -0.44 -2.73; As -2.00 -0.44 -2.73; Ga -0.01 -1.63 -3.39; Ga 0.00 4.02 -3.41; Ga 2.00 0.76 -4.89; Ga -2.01 0.76 -4.89"}}, "in_the_other_searches": {"rev-vdW-DF2": {"lowest site": {"nearest_neighbours_A": "1 Ga at 2.51, 1 As at 2.77", "size_of_the_adatom's_moment_muB": 0.0}, "saddle of the easiest hop": {"nearest_neighbours_A": "1 As at 2.93, 2 Ga at 3.19, 1 As at 3.45", "size_of_the_adatom's_moment_muB": 0.0}}, "PBEsol": {"lowest site": {"nearest_neighbours_A": "1 Ga at 2.47, 1 As at 2.77, 1 As at 2.78", "size_of_the_adatom's_moment_muB": 0.0}, "saddle of the easiest hop": {"nearest_neighbours_A": "1 As at 2.68, 1 Ga at 2.89, 1 Ga at 2.90, 1 Ga at 3.12", "size_of_the_adatom's_moment_muB": 0.0}}}, "clean_surface": {"band_edges_on_a_Γ_centred_2x2_mesh_from_the_vacuum_eV": {"r²SCAN+rVV10": [-5.17, -4.16], "HSE06+D3(BJ)": [-5.33, -4.0]}, "the_same_at_the_k_points_of_the_adatom's_runs,_which_can_miss_the_edges": {"r²SCAN+rVV10": [-5.54, -3.85], "HSE06+D3(BJ)": [-5.7, -3.67]}}, "free_atom": {"moment_muB": {"r²SCAN+rVV10": 0.0, "rev-vdW-DF2": 0.0, "PBEsol": 0.0, "HSE06+D3(BJ)": 0.0}}, "notes_on_the_results": {"doubts": ["The separate search in rev-vdW-DF2 gave a lower barrier for hopping in the easiest direction. Its saddle isn't quite r²SCAN+rVV10's, so the difference may be a missed path's, and not the functional's.", "The separate search in rev-vdW-DF2 gave a lower barrier for hopping in any other direction. Its saddle isn't quite r²SCAN+rVV10's, so the difference may be a missed path's, and not the functional's."]}, "run_times": ["r²SCAN+rVV10 relaxation of a clean slab (60 atoms): 88 s on 16 vCPUs (AMD EPYC).", "search for sites and paths on the learned potential PET-MAD-S v1.6.0 (61 atoms): 169 s on 8 vCPUs (AMD EPYC).", "r²SCAN+rVV10 single points that steer the search in the DFT code, 12 runs (61 atoms): 10 to 17 s each on one H100.", "search for sites and paths on the learned potential PET-MAD-S v1.6.0, corrected to the DFT points so far, 10 runs (61 atoms): 86 to 251 s each on 8 vCPUs (AMD EPYC, Intel Xeon).", "r²SCAN+rVV10 points that settle a minimum, and its search for lower states, in the DFT code, 3 runs (61 atoms): 25 to 46 s each on one H100.", "r²SCAN+rVV10 points that settle a saddle, and its search for lower states, in the DFT code, 2 runs (61 atoms): 34 to 37 s each on one H100.", "r²SCAN+rVV10 single point of a clean slab, with the search for lower states, in the DFT code (60 atoms): 107 s on 16 vCPUs (AMD EPYC).", "r²SCAN+rVV10 states of a free atom in the DFT code (1 atoms): 23 s on 8 vCPUs (AMD EPYC).", "r²SCAN+rVV10 single point of a clean slab, for its band edges, in the DFT code (60 atoms): 7 s on one H200.", "r²SCAN+rVV10 single points for the adatom's vibrations in the DFT code, 3 runs (61 atoms): 16 to 19 s each on one H100.", "rev-vdW-DF2 relaxation of a clean slab, 2 runs (60 atoms): 38 to 86 s each on 16 vCPUs (AMD EPYC, Intel Xeon).", "rev-vdW-DF2 single point of a clean slab, with the search for lower states, in the DFT code (60 atoms): 60 s on 16 vCPUs (AMD EPYC).", "rev-vdW-DF2 states of a free atom in the DFT code (1 atoms): 14 s on 8 vCPUs (AMD EPYC).", "rev-vdW-DF2 points that settle a minimum, and its search for lower states, in the DFT code, 2 runs (61 atoms): 23 to 37 s each on one H100.", "rev-vdW-DF2 points that settle a saddle, and its search for lower states, in the DFT code, 3 runs (61 atoms): 34 to 51 s each on one H100.", "rev-vdW-DF2 single points that steer the search in the DFT code, 7 runs (61 atoms): 12 to 24 s each on one H100.", "PBEsol relaxation of a clean slab, 2 runs (60 atoms): 19 to 67 s each on 16 vCPUs (AMD EPYC, Intel Xeon).", "PBEsol single point of a clean slab, with the search for lower states, in the DFT code (60 atoms): 86 s on 16 vCPUs (Intel Xeon).", "PBEsol states of a free atom in the DFT code (1 atoms): 11 s on 8 vCPUs (AMD EPYC).", "PBEsol points that settle a minimum, and its search for lower states, in the DFT code (61 atoms): 27 s on one H100.", "PBEsol points that settle a saddle, and its search for lower states, in the DFT code, 2 runs (61 atoms): 42 to 44 s each on one H100.", "PBEsol single points that steer the search in the DFT code, 7 runs (61 atoms): 9 to 16 s each on one H100.", "HSE06+D3(BJ) single point of a clean slab, with the search for lower states, in the DFT code (60 atoms): 33 s on one H200.", "HSE06+D3(BJ) states of a free atom in the DFT code (1 atoms): 31 s on 8 vCPUs (AMD EPYC 9755).", "HSE06+D3(BJ) single point of a clean slab, for its band edges, in the DFT code (60 atoms): 12 s on one H200.", "HSE06+D3(BJ) single points, with the search for lower states, in the DFT code (61 atoms): 77 s on one H100."]}